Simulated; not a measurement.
{"material": "amorphous SiO₂/largely crystalline HfO₂ with an oxide layer of 50% Gd and 50% Tm", "family": "dipole layers between amorphous silica and largely crystalline hafnia", "design": {"dopant": "Tm", "codopant": "Gd", "share": 50}, "added_cations_1e14_per_cm2": {"Gd": 3.63, "Tm": 3.63}, "method": "Learned potentials made this structure. NEP89 quenched the two films, and PET-MAD relaxed them, and then, with every mass set to 25 u, melted the middle of the stack at 5000 K, held it at 3200 K for 4.5 ps, cooled it to 1400 K in 9 ps and then to 100 K, and relaxed it. r²SCAN in VASP at 420 eV (PAW, Γ point, dipole correction) then relaxed it for up to 12 steps, towards 0.12 eV/Å. Atoms tagged 0 stayed where the potentials put them, and those tagged 2 moved as one body. A threshold shift is the vacuum step of a blank, which is the same stack with a layer of HfO₂, less this stack's. The learned potential is poor for open 4f shells, so it melted Y in place of Gd, and only the DFT relaxation tells the two apart. There Gd is trivalent, with its 4f electrons held in the core, so their levels are left out of the gap. The learned potential is poor for open 4f shells, so it melted Lu in place of Tm, and only the DFT relaxation tells the two apart. There Tm is trivalent, with its 4f electrons held in the core, so their levels are left out of the gap. Our DFT code has no PAW file of Eu, Gd or Yb with 4f in the core, so VASP calculated these cells. The undoped ones are our DFT code's.", "check_against_measurements": "This method missed its check: for six elements, differences between mean shifts were 0.32 V off, where 0.25 was allowed and predicting no change gives 0.44. That supports a large change's direction, and not its size. The other quantities are unchecked. Measured with Gd alone, in other stacks: about −0.35 V from a cap of unknown dose, though +0.11 V without the gate's silicon overlayer (Caraveo-Frescas et al., Applied Physics Letters, 2012). No measured shift was compared for Tm.", "limits": "There is no silicon channel, gate metal or fixed charge, and the layer was put at the interface by hand. The potentials have no explicit long-range electrostatics. PET-MAD's energies favour large dipoles more than r²SCAN's do, so it probably exaggerates differences between layers. The slab's free faces can set its gap. The melt's height is fixed by an assumed volume for each oxide, which the added thickness mostly repeats.", "note": "This is one small glass. Its step scatters from glass to glass by 0.6 to 1.2 V, depending on the layer, so only the mean of many is a prediction. A state's shares are of its weight inside VASP's PAW spheres, and another division would give other shares.", "caution": "Some of these results are doubtful; see the notes after them.", "zero_of_the_shifts": "The blank only adds HfO₂ to HfO₂, which should shift nothing, yet its vacuum step lies 0.26 ± 0.05 V from that of the stack with no layer, for an unknown cause. So the zero of these shifts is unsure by about that much, and those from the blank were mostly more negative than the measured ones.", "threshold_shift_of_all_cells_V": {"mean": -0.281, "standard_error": 0.082, "cells": 128, "mean_from_the_stack_with_no_layer": -0.016}, "r2SCAN": {"vacuum_step_hafnia_less_silica_eV": -1.181, "slab_gap_eV": 3.744, "highest_filled_state_shares": {"Si": 0.0, "O": 0.95, "Hf": 0.05, "Tm": 0.0, "Gd": 0.0}, "lowest_empty_state_shares": {"Si": 0.0, "O": 0.23, "Hf": 0.76, "Tm": 0.01, "Gd": 0.0}, "threshold_shift_V": -0.841, "largest_force_left_eV_per_angstrom": 0.316, "dopants": {"Gd": {"effective_coordination_number": 5.33, "oxygen_bond_angstrom": 2.288, "share_of_its_oxygens_on_Si": 0.35, "share_of_its_oxygens_on_Hf": 0.7}, "Tm": {"effective_coordination_number": 5.02, "oxygen_bond_angstrom": 2.196, "share_of_its_oxygens_on_Si": 0.36, "share_of_its_oxygens_on_Hf": 0.68}}, "Si_O_Si_bridges": 43, "oxygens_on_one_Si": 10, "O_O_bonds": 0}, "structure_from_the_learned_potentials": {"cell_angstrom": [10.5, 10.5, 29.0], "elements": "Si O Si O Si O Si Si O O O Si O Si O O O Si O O O O Si O Si O O O O Si O O O O O O Si Si Si Si Si O O O O O Si O O O O O O O O O Si O O O Si Si O O O Si O Si O O Si Si O O Hf Hf O O Hf O Hf O O O O Hf Hf O Hf O Hf O O Hf O O O O O Hf O Hf O O O O Hf O O O O Hf O O Hf O O Hf Hf O O Hf O Hf Hf O Hf O O O Hf O O O Hf O O O O O O Hf Hf O O O O Tm O O O O Tm O Tm O O Gd Gd Gd Gd O Tm O", "tags": "01010000111111011111110110011001001011101000011110000010000101001101001012122112212112211222111221112121111122121111221112221212122122122212122211111111111111111111", "positions_angstrom": [[3.743, 9.258, 7.156], [4.565, 2.776, 11.06], [0.996, 9.025, 6.314], [6.021, 7.59, 13.007], [5.669, 6.847, 7.322], [3.729, 0.395, 7.369], [1.188, 6.043, 5.995], [9.689, 3.949, 5.764], [7.976, 9.124, 12.555], [1.636, 9.719, 10.271], [7.062, 4.823, 9.962], [8.69, 1.321, 9.227], [1.737, 7.113, 9.848], [1.028, 3.12, 10.493], [6.398, 7.084, 8.747], [8.483, 6.652, 13.502], [5.763, 1.002, 12.682], [4.398, 7.741, 12.825], [0.336, 4.356, 9.676], [8.628, 0.146, 10.384], [2.502, 1.117, 17.136], [0.401, 1.587, 10.613], [3.985, 4.706, 6.116], [5.323, 1.177, 20.281], [3.044, 10.315, 13.521], [5.349, 4.508, 5.19], [6.988, 3.467, 7.024], [8.638, 2.726, 9.997], [4.07, 9.343, 12.752], [10.188, 5.199, 8.429], [9.614, 4.097, 7.391], [8.653, 0.92, 13.186], [8.946, 6.193, 8.714], [3.477, 3.138, 6.355], [3.481, 4.94, 10.01], [4.702, 2.614, 8.436], [5.55, 2.537, 12.346], [7.58, 7.515, 12.493], [3.864, 3.329, 9.723], [4.295, 1.884, 7.052], [7.946, 3.844, 10.946], [2.595, 9.152, 6.007], [4.532, 5.652, 7.367], [8.241, 4.316, 5.058], [0.747, 9.041, 7.925], [2.367, 2.707, 9.656], [2.768, 6.223, 10.801], [7.779, 7.169, 10.935], [1.203, 3.516, 12.061], [8.18, 1.117, 6.02], [0.695, 7.567, 5.648], [9.844, 1.242, 8.029], [0.072, 10.287, 5.826], [0.232, 5.026, 5.177], [2.269, 0.763, 12.354], [2.716, 5.594, 5.591], [6.854, 4.629, 5.873], [5.634, 1.477, 6.24], [7.288, 1.22, 8.431], [6.962, 3.226, 12.04], [9.772, 1.103, 6.378], [8.834, 10.398, 11.966], [5.046, 8.304, 6.819], [3.22, 8.6, 8.549], [2.793, 7.996, 16.632], [7.552, 6.313, 9.581], [6.85, 6.189, 6.382], [1.747, 8.572, 9.147], [0.929, 5.877, 7.606], [10.278, 2.436, 5.58], [1.103, 0.299, 11.289], [7.044, 1.832, 6.935], [10.037, 5.066, 20.198], [3.084, 3.057, 21.929], [4.408, 0.791, 16.626], [1.835, 6.549, 23.516], [5.938, 4.804, 23.939], [7.76, 2.6, 18.686], [0.145, 9.98, 19.763], [0.688, 4.8, 23.942], [1.836, 3.052, 23.515], [4.96, 2.642, 17.574], [8.333, 3.051, 21.93], [6.179, 1.582, 15.682], [8.54, 0.333, 15.774], [9.747, 8.299, 22.411], [7.085, 3.052, 23.516], [10.229, 8.717, 15.573], [1.555, 2.733, 16.768], [0.691, 8.3, 23.936], [4.498, 8.304, 22.411], [5.612, 10.053, 22.126], [2.985, 3.672, 15.695], [3.138, 8.409, 18.597], [9.986, 2.598, 17.23], [0.69, 1.302, 23.938], [8.332, 6.555, 21.929], [10.068, 1.302, 20.313], [1.851, 6.012, 12.093], [5.515, 6.56, 19.716], [3.131, 4.805, 23.888], [8.64, 6.648, 19.668], [0.361, 6.548, 22.126], [0.526, 6.047, 14.822], [4.886, 7.088, 17.926], [4.509, 8.336, 20.258], [5.978, 9.902, 19.64], [7.306, 10.188, 18.21], [0.363, 3.052, 22.125], [3.082, 10.051, 21.928], [1.529, 3.746, 18.729], [9.748, 4.8, 22.412], [2.163, 6.692, 19.111], [4.232, 4.889, 20.189], [5.017, 7.625, 15.936], [7.028, 5.281, 19.541], [8.382, 1.305, 23.887], [1.834, 10.05, 23.513], [1.43, 7.749, 15.191], [0.879, 2.068, 14.91], [4.574, 9.929, 18.172], [9.748, 1.302, 22.412], [5.94, 1.302, 23.941], [7.084, 6.553, 23.514], [7.992, 2.134, 16.772], [3.132, 8.302, 23.886], [2.053, 5.095, 20.049], [3.132, 1.304, 23.881], [1.993, 9.69, 19.418], [8.379, 4.803, 23.884], [4.498, 4.803, 22.412], [8.789, 7.058, 17.697], [8.383, 8.302, 23.888], [8.332, 10.053, 21.93], [8.586, 9.114, 17.018], [5.612, 3.052, 22.127], [3.083, 6.552, 21.929], [5.941, 8.305, 23.938], [9.802, 8.219, 20.294], [0.359, 10.051, 22.126], [5.854, 5.833, 15.588], [4.5, 1.302, 22.41], [7.086, 10.052, 23.517], [5.611, 6.554, 22.124], [3.533, 0.959, 14.539], [10.45, 10.052, 12.197], [7.009, 7.943, 19.861], [9.759, 3.081, 19.311], [7.634, 3.879, 15.945], [10.08, 9.981, 17.955], [4.989, 9.611, 15.523], [4.03, 7.09, 11.398], [5.321, 3.767, 15.633], [9.062, 4.662, 11.691], [0.074, 5.349, 12.85], [1.792, 9.47, 14.128], [3.722, 7.259, 14.238], [2.602, 2.852, 13.68], [5.809, 3.116, 19.499], [8.051, 6.095, 15.643], [6.686, 10.443, 14.268], [4.807, 3.353, 13.564], [10.336, 0.255, 14.548], [7.111, 8.168, 15.816]]}, "structure_after_r2SCAN": {"cell_angstrom": [10.5, 10.5, 29.0], "elements": "Si O Si O Si O Si Si O O O Si O Si O O O Si O O O O Si O Si O O O O Si O O O O O O Si Si Si Si Si O O O O O Si O O O O O O O O O Si O O O Si Si O O O Si O Si O O Si Si O O Hf Hf O O Hf O Hf O O O O Hf Hf O Hf O Hf O O Hf O O O O O Hf O Hf O O O O Hf O O O O Hf O O Hf O O Hf Hf O O Hf O Hf Hf O Hf O O O Hf O O O Hf O O O O O O Hf Hf O O O O Tm O O O O Tm O Tm O O Gd Gd Gd Gd O Tm O", "tags": "01010000111111011111110110011001001011101000011110000010000101001101001012122112212112211222111221112121111122121111221112221212122122122212122211111111111111111111", "positions_angstrom": [[3.743, 9.258, 7.156], [4.539, 2.792, 11.079], [0.996, 9.025, 6.314], [6.065, 7.642, 12.97], [5.669, 6.847, 7.322], [3.729, 0.395, 7.369], [1.188, 6.043, 5.995], [9.689, 3.949, 5.764], [8.042, 9.143, 12.518], [1.66, 9.706, 10.259], [7.04, 4.814, 9.913], [8.695, 1.318, 9.215], [1.745, 7.103, 9.857], [1.023, 3.117, 10.461], [6.398, 7.084, 8.747], [8.56, 6.68, 13.398], [5.799, 0.979, 12.594], [4.441, 7.777, 12.746], [0.348, 4.362, 9.657], [8.655, 0.137, 10.354], [2.53, 1.114, 17.04], [0.422, 1.575, 10.563], [3.985, 4.706, 6.116], [5.379, 1.103, 20.164], [3.101, 10.355, 13.466], [5.349, 4.508, 5.19], [6.988, 3.467, 7.024], [8.664, 2.732, 9.965], [4.098, 9.37, 12.672], [10.188, 5.199, 8.429], [9.614, 4.097, 7.391], [8.718, 0.967, 13.131], [8.946, 6.193, 8.714], [3.477, 3.138, 6.355], [3.521, 4.952, 9.976], [4.702, 2.614, 8.436], [5.59, 2.523, 12.312], [7.618, 7.553, 12.439], [3.877, 3.336, 9.717], [4.295, 1.884, 7.052], [7.95, 3.852, 10.888], [2.595, 9.152, 6.007], [4.532, 5.652, 7.367], [8.241, 4.316, 5.058], [0.747, 9.041, 7.925], [2.378, 2.724, 9.641], [2.822, 6.226, 10.777], [7.772, 7.197, 10.887], [1.152, 3.527, 12.02], [8.18, 1.117, 6.02], [0.695, 7.567, 5.648], [9.844, 1.242, 8.029], [0.072, 10.287, 5.826], [0.232, 5.026, 5.177], [2.311, 0.795, 12.299], [2.716, 5.594, 5.591], [6.854, 4.629, 5.873], [5.634, 1.477, 6.24], [7.288, 1.22, 8.431], [6.991, 3.216, 11.984], [9.772, 1.103, 6.378], [8.883, 10.421, 11.936], [5.046, 8.304, 6.819], [3.22, 8.6, 8.549], [2.809, 7.985, 16.527], [7.548, 6.306, 9.564], [6.85, 6.189, 6.382], [1.748, 8.558, 9.144], [0.929, 5.877, 7.606], [10.278, 2.436, 5.58], [1.142, 0.308, 11.256], [7.044, 1.832, 6.935], [10.001, 5.033, 20.071], [3.112, 2.993, 21.772], [4.425, 0.787, 16.549], [1.863, 6.485, 23.358], [5.967, 4.74, 23.782], [7.806, 2.565, 18.522], [0.155, 9.922, 19.64], [0.717, 4.736, 23.785], [1.864, 2.987, 23.358], [4.927, 2.636, 17.492], [8.362, 2.987, 21.773], [6.23, 1.581, 15.66], [8.588, 0.322, 15.692], [9.775, 8.235, 22.254], [7.114, 2.988, 23.359], [10.286, 8.7, 15.473], [1.621, 2.75, 16.686], [0.719, 8.236, 23.779], [4.526, 8.239, 22.254], [5.641, 9.989, 21.969], [3.018, 3.73, 15.636], [3.176, 8.405, 18.47], [10.052, 2.599, 17.113], [0.719, 1.238, 23.781], [8.361, 6.491, 21.772], [10.075, 1.232, 20.186], [1.962, 5.989, 12.106], [5.541, 6.52, 19.575], [3.16, 4.741, 23.731], [8.648, 6.609, 19.543], [0.389, 6.484, 21.969], [0.548, 6.052, 14.742], [4.935, 7.097, 17.797], [4.526, 8.278, 20.122], [6.004, 9.824, 19.535], [7.341, 10.079, 18.134], [0.392, 2.988, 21.968], [3.11, 9.987, 21.771], [1.559, 3.732, 18.637], [9.776, 4.736, 22.255], [2.255, 6.653, 18.979], [4.269, 4.861, 20.056], [5.074, 7.628, 15.829], [7.051, 5.261, 19.369], [8.411, 1.241, 23.73], [1.862, 9.986, 23.356], [1.487, 7.745, 15.084], [0.959, 2.08, 14.842], [4.598, 9.913, 18.073], [9.776, 1.238, 22.255], [5.968, 1.238, 23.784], [7.112, 6.488, 23.357], [8.086, 2.148, 16.63], [3.161, 8.238, 23.729], [2.132, 5.077, 19.93], [3.16, 1.24, 23.724], [1.995, 9.636, 19.287], [8.408, 4.739, 23.727], [4.526, 4.739, 22.255], [8.806, 7.066, 17.592], [8.411, 8.238, 23.731], [8.36, 9.989, 21.773], [8.63, 9.104, 16.916], [5.64, 2.988, 21.97], [3.111, 6.488, 21.772], [5.969, 8.241, 23.781], [9.828, 8.159, 20.156], [0.387, 9.987, 21.969], [5.921, 5.848, 15.51], [4.528, 1.238, 22.253], [7.114, 9.988, 23.36], [5.64, 6.49, 21.967], [3.597, 1.006, 14.474], [10.496, 10.052, 12.167], [7.021, 7.881, 19.782], [9.81, 3.037, 19.211], [7.693, 3.891, 15.843], [10.108, 9.988, 17.834], [4.974, 9.607, 15.441], [4.088, 7.124, 11.315], [5.37, 3.776, 15.603], [9.048, 4.722, 11.595], [0.088, 5.388, 12.754], [1.86, 9.499, 14.085], [3.763, 7.267, 14.146], [2.658, 2.941, 13.596], [5.834, 3.071, 19.396], [8.148, 6.106, 15.54], [6.72, 10.429, 14.234], [4.903, 3.34, 13.554], [10.41, 0.26, 14.494], [7.141, 8.202, 15.691]]}, "notes_on_the_results": {"known_limit": "Where our DFT code holds a lanthanide's 4f shell in the core, it uses pslibrary's PAW files with an added f projector. That projector was set by agreement with VASP, so a repeat in VASP isn't wholly independent. "}, "run_times": ["melt and quench of 2 cells with the learned potential PET-MAD, 64 runs (164 atoms): 3,252 to 5,712 s each on 4 vCPUs (AMD EPYC, Intel Xeon).", "r²SCAN relaxation in VASP, 128 runs (164 atoms): 1,380 to 11,804 s each on 16 vCPUs (AMD EPYC, Intel Xeon).", "HSE06 single point in VASP, 4 runs (164 atoms): 1,364 to 2,276 s each on 16 vCPUs (AMD EPYC)."]}